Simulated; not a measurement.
{"formula": "C13H8AuN3S2", "space_group": "C2", "property": "Bader charges", "method": {"name": "r²SCAN+rVV10, with Bader's analysis of the density", "program": "our DFT code", "known_error": "In our tests on over 100 crystals, our DFT code's and VASP's mean charges of an element differed by 0.01 e in the median, and by about 0.3 e at most, in perchlorates, where our DFT code's match a calculation with all the electrons."}, "notes": ["Sites are numbered by element in the order of the structure's list, and are given only where an element's atoms differ by 0.05 e or more.", "A Bader charge is not an oxidation state: in a salt it's usually smaller, and in an alloy it also counts how the atoms share the space.", "Our own script averages the atoms' charges, and gives any maximum of the density on a bond between two like atoms of a non-metal or metalloid to those atoms.", "The values leave out spin–orbit coupling.", "The remaining notes are on the crystal's structure and ground state.", "In a crystal of molecules, the gap in r²SCAN+rVV10 was typically 35 to 45% narrower than by G₀W₀ in our tests."], "values": {"mean_charges_e": {"Au": 0.77, "C": 0.14, "N": -1.32, "H": 0.1, "S": 0.29}, "charges_of_unlike_sites_e": {"C1": 0.0, "C2": 0.51, "C3": 0.51, "C4": -0.01, "C5": 0.0, "C6": 0.47, "C7": 0.0, "C8": 0.6, "C9": -0.14, "C10": -0.04, "C11": -0.01, "C12": -0.04, "C13": -0.06, "N1": -1.42, "N2": -1.26, "N3": -1.28, "H1": 0.1, "H2": 0.14, "H3": 0.1, "H4": 0.14, "H5": 0.11, "H6": 0.08, "H7": 0.07, "H8": 0.08, "S1": 0.26, "S2": 0.33}, "mean_basin_volumes_Å3": {"Au": 19.9, "C": 10.8, "N": 17.3, "H": 6.0, "S": 28.4}}, "structure": {"cell": {"a": 25.429, "b": 5.791, "c": 9.162, "beta": 108.36}, "sites": [["Au", "4c", 0.1277, -0.0055, 0.1692], ["C", "4c", 0.0486, 0.1774, 0.6937], ["C", "4c", 0.0625, 0.1666, 0.8521], ["C", "4c", 0.0607, 0.4454, 0.2178], ["C", "4c", 0.0695, 1.0107, 0.6178], ["C", "4c", 0.1031, 0.8366, 0.7011], ["C", "4c", 0.1164, 0.8342, 0.8606], ["C", "4c", 0.1532, 0.6716, 0.9644], ["C", "4c", 0.1697, 0.2357, 0.4935], ["C", "4c", 0.1678, 0.7184, 0.1232], ["C", "4c", 0.1747, 0.4767, 0.9136], ["C", "4c", 0.2044, 0.5742, 0.2278], ["C", "4c", 0.2106, 0.3313, 0.019], ["C", "4c", 0.2258, 0.3802, 0.1756], ["N", "4c", 0.0808, 0.2727, 0.1933], ["N", "4c", 0.0957, 1.0002, 0.9317], ["N", "4c", 0.1681, 0.4153, 0.5493], ["H", "4c", 0.0225, 0.3182, 0.6343], ["H", "4c", 0.0481, 0.2928, 0.9178], ["H", "4c", 0.0601, 1.0153, 0.494], ["H", "4c", 0.12, 0.7063, 0.6434], ["H", "4c", 0.1638, 0.44, 0.7916], ["H", "4c", 0.2163, 0.606, 0.3504], ["H", "4c", 0.2269, 0.1797, 0.9789], ["H", "4c", 0.2541, 0.2664, 0.2582], ["S", "4c", 0.0308, 0.6777, 0.2463], ["S", "4c", 0.1758, 0.971, 0.4301]], "relaxed_in": "r²SCAN+rVV10", "starting_structure": "a measured one from the Crystallography Open Database"}, "ground_state": {"method": "r²SCAN+rVV10", "program": "our DFT code", "energy_above_hull_meV_per_atom": 286, "magnetic_order": "none"}, "notes_on_the_results": {"notes": ["The remaining notes are on the crystal's structure and ground state.", "Its volume ends 6% smaller than in the measured structure from which it began. The calculation leaves out thermal and zero-point expansion."]}, "run_times": {"this_property": ["Our DFT code, r²SCAN+rVV10 single point with Bader charges (54 atoms, 64 k-points): 77 s on 16 vCPUs (Intel Xeon)."]}}